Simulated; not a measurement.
{"formula": "RuSi4P4", "space_group": "P1", "property": "spin–orbit splittings at the band edges", "method": {"name": "r²SCAN with spin–orbit coupling", "program": "dft", "known_error": "In our tests on 11 semiconductors with no atom heavier than tellurium, r²SCAN's split-off energies were typically 5% under the measured ones (in Carrier and Wei, arXiv:cond-mat/0403409), while its gaps are usually too narrow, and its spin splittings have had only one test against measurement (Sakano et al., arXiv:1205.3005)."}, "notes": ["The bands, and so the gap, were made self-consistent with spin–orbit coupling, with no atom moved.", "Coordinates of k are in the reciprocal axes of the conventional cell.", "The remaining notes are on the crystal's structure and ground state.", "The gap in r²SCAN is typically 20 to 30% too narrow, by our tests."], "structure": {"cell": {"a": 4.952, "b": 5.652, "c": 6.18, "alpha": 85.5, "beta": 68.25, "gamma": 70.65}, "sites": [["Ru", "1a", 0, 0, 0], ["Si", "1a", 0.2373, 0.3456, 0.4334], ["Si", "1a", 0.3598, 0.5967, 0.8813], ["Si", "1a", 0.6712, 0.777, 0.2267], ["Si", "1a", 0.8451, 0.974, 0.6901], ["P", "1a", 0.1609, 0.0181, 0.3198], ["P", "1a", 0.3424, 0.2296, 0.7593], ["P", "1a", 0.6209, 0.4132, 0.1237], ["P", "1a", 0.7676, 0.6446, 0.5643]], "relaxed_in": "r²SCAN", "starting_structure": "a calculated one from the Materials Project"}, "values": {"r²SCAN_gap_without_the_coupling_eV": 1.66, "r²SCAN_gap_with_the_coupling_eV": 1.63, "valence_top_at": "Γ", "conduction_bottom_at": "near k = (0.09, 0.37, 0.5)", "valence_spin_splitting_meV": 0, "valence_spin_splitting_coefficient_α_eV_Å": 0.06, "conduction_spin_splitting_meV": 12}, "measured": ["Measured: band gap 1.9 eV (powder, diffuse reflectance).", "Measured: optical gap 1.9 eV (at an unstated temperature, by diffuse reflectance)."], "ground_state": {"method": "r²SCAN", "program": "dft", "energy_above_hull_meV_per_atom": 0, "magnetic_order": "none"}, "notes_on_the_results": {"notes": ["Without the coupling, neither edge is a threefold level that lies clear of the other bands, so no split-off energy is given.", "Spins at the valence edge: the band's two branches lie within 1 meV of each other. Near Γ they part by 2αk, with a linear coefficient α of 0.06 eV Å roughly along [3 −2 1] and next to nothing across it. The spins keep mostly to one axis, roughly along [1 1 −3]. Their component along it makes up 97% of their squared length, with each direction of k weighted by its splitting squared.", "Spins at the conduction edge: the band's two branches lie 12 meV apart, with their spins roughly along [1 2 1]. The edge is a valley away from the k-points at which time reversal makes them meet, so it has no Rashba coefficient. Of such points the band comes nearest to the edge at the zone-boundary point k = (0, 0.5, −0.5), 52 meV higher, near which its branches part by 2αk, with α of 0.12 eV Å along [2 −1 −1] and next to nothing across it."]}, "run_times": {"this_property": ["r²SCAN+SOC single point with band energies (9 atoms, 75 k-points, with a search for the band edges): 82 s on 16 vCPUs (AMD EPYC)."]}}